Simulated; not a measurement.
{"formula": "CeCr2VO6", "space_group": "R3", "property": "band gap", "method": {"name": "HSE06, without phonons or spin–orbit coupling", "program": "dft", "known_error": "In our tests on 44 magnetic insulators of 3d metals, HSE06 missed the measured gap, mostly an edge of absorption, by 0.7 eV on average, and was usually too wide."}, "notes": ["The least direct gap is taken within one spin.", "HSE06 can hold up moments and open a false gap in a compound that is really a metal, as many with one d electron or a mixed valence are.", "Coordinates of k are in the reciprocal axes of the conventional cell.", "The remaining notes are on the crystal's structure and ground state.", "r²SCAN+U can choose the wrong magnetic order, or give one to a crystal that really has none."], "structure": {"cell": {"a": 5.303, "c": 13.557}, "sites": [["Ce", "3a", 0, 0, 0], ["Cr", "3a", 0, 0, 0.2336], ["Cr", "3a", 0, 0, 0.7438], ["V", "3a", 0, 0, 0.5374], ["O", "9b", 0.0332, 0.3337, 0.8184], ["O", "9b", 0.1018, 0.7464, 0.3095]], "relaxed_in": "r²SCAN+U (U = 1 eV on Ce, 1 eV on Cr and 1 eV on V)", "starting_structure": "a calculated one from the Alexandria database"}, "values": {"band_gap_eV": 2.29, "gap_type": "indirect, but nearly direct", "valence_top_at": "Γ", "conduction_bottom_at": "zone-boundary point k = (0.5, 0, 0.5)", "least_direct_gap_eV": 2.31, "least_direct_gap_at": "zone-boundary point k = (0.5, 0, 0.5)", "sizes_of_the_largest_moments_within_atomic_spheres_μB": {"Cr": 2.42, "V": 1.58, "Ce": 0.93}}, "ground_state": {"method": "r²SCAN+U", "program": "dft", "energy_above_hull_meV_per_atom": 93, "band_gap_eV": 0.42, "magnetic_order": "ferrimagnetic"}, "notes_on_the_results": {"notes": ["Both edges belong to the majority spin.", "The remaining notes are on the crystal's structure and ground state.", "The crystal's relaxation began in space group P1 with 10 atoms in the primitive cell, and ended within 0.03 Å of the higher symmetry of space group R3."]}, "run_times": {"this_property": ["HSE06 single point with band energies (10 atoms, 4×4×4 k-mesh, bands at 1 k-point, spin-polarised): 4.9 min on 16 vCPUs (AMD EPYC)."]}}